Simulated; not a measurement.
{"formula": "Ti4Fe7Ge6", "space_group": "Im-3m", "property": "relaxed structure and formation energy", "method": {"name": "r²SCAN", "program": "dft", "known_error": "On magnetic metals in our tests, it missed measured formation enthalpies by 0.08 eV per atom and volumes by 2% on average. Its competing phases and elements may have used any of our builds. Put on one zero, their energies agreed within 0.13 meV per atom in nine of ten, but about one magnetic run in fifty ended in another state."}, "notes": ["A learned potential took the relaxation's first steps, and DFT finished it. No distortion of lower symmetry was looked for, except any that an order of spins or orbitals brings, so the crystal may be unstable against one.", "The hull is built from a list of measured and predicted phases of these elements, in the same method. Most of those were relaxed by a learned potential and then loosely by DFT, which in a few left the potential's cell as it was.", "In our tests the cohesive energies of 22 transition metals missed by 0.4 eV per atom on average, and a compound carries its elements' errors in proportion.", "The states at the Fermi level are averaged over about 0.1 eV.", "A label such as Fe1 counts that element's sites, in the structure's order.", "The formation energy is relative to ω-Ti (lower in r²SCAN than its usual form), ferromagnetic bcc Fe and diamond Ge.", "Our list of phases has no other structure of this formula, so none was compared.", "r²SCAN puts the magnetic metals Cr, Fe and Co too low in energy beside many of their compounds, so one that has been made can seem unstable, most of all where that element is among its competing phases. In our tests, the formation energies of CoSb, Co₂P, Zr₂Co, HfCo₂, FeGe, FeSi and Cr₃Si lay about 0.1 to 0.2 eV per atom above measured ones, but those of Pt's alloys with Cr or Fe (CrPt₃, FePt, FePt₃ and Fe₃Pt) lay about as far below.", "r²SCAN can give a metal moments that are too large, or that the real one lacks, and can choose the wrong order."], "caution": "Some of these results are doubtful; see the notes after them.", "structure": {"cell": {"a": 7.753}, "sites": [["Ti", "8c", 0.25, 0.25, 0.25], ["Fe", "2a", 0, 0, 0], ["Fe", "12d", 0.25, 0, 0.5], ["Ge", "12e", 0.3072, 0, 0]], "relaxed_in": "r²SCAN", "before_relaxation": {"source": "a guess, made by putting other elements into another crystal's structure, and relaxing or resizing it with learned potentials", "space_group": "Im-3m", "cell": {"a": 7.699}, "sites": [["Ti", "8c", 0.25, 0.25, 0.25], ["Fe", "2a", 0, 0, 0], ["Fe", "12d", 0.25, 0, 0.5], ["Ge", "12e", 0.3061, 0, 0]]}}, "values": {"formation_energy_eV_per_atom": -0.276, "energy_above_hull_meV_per_atom": 103, "cohesive_energy_eV_per_atom": 4.67, "band_gap_eV": 0.0, "states_at_fermi_level_per_eV_per_atom": 0.53, "unenhanced_sommerfeld_coefficient_mJ_per_K2_per_mol_of_atoms": 1.24, "density_g_per_cm3": 7.25, "volume_Å3_per_atom": 13.71, "magnetic_order": "ferrimagnetic", "kind_of_order_is_decided_in_this_method": false, "net_moment_μB_per_formula_unit": 6.99, "dimensions_of_bonding": 3, "is_polar": false, "nearest_neighbours_Å": {"Fe–Ge": 2.38, "Ti–Fe": 2.74}, "neighbours": {"Ti": "6 Fe at 2.74 Å and 6 Ge at 2.78 Å [distorted cuboctahedron]", "Fe1": "6 Ge at 2.38 Å [octahedron]", "Fe2": "4 Ge at 2.45 Å, 4 Fe at 2.74 Å and 4 Ti at 2.74 Å [cuboctahedron]", "Ge": "5 Fe (1 at 2.38 and 4 at 2.45 Å) and 4 Ti at 2.78 Å"}, "shortest_distances_of_other_pairs_Å": {"Ge–Ge": 2.99, "Ti–Ti": 3.88}, "lowest_mixture_of_other_formulas": [{"formula": "TiFeGe", "space_group": "Pnma", "share_of_atoms": 0.706, "formation_energy_eV_per_atom": -0.513, "structure_is_from": "our own calculations"}, {"formula": "Fe3Ge", "space_group": "Pm-3m", "share_of_atoms": 0.235, "formation_energy_eV_per_atom": -0.075, "structure_is_from": "the Materials Project"}, {"formula": "Ge", "share_of_atoms": 0.059}], "energy_above_that_mixture_meV_per_atom": 103}, "notes_on_the_results": {"notes": ["The relaxed crystal is itself among the listed phases, one built by analogy with a form of Ti₄Co₇Ge₆.", "The magnetic order is undecided, since the lowest states are too close to rank with confidence.", "In its magnetic order, a distortion strains the crystal by up to 0.5% and shifts atoms by up to 0.07 Å, which is averaged out in the structure that is given."]}, "run_times": {"relaxation_and_ground_state": ["The learned potential PET-OMat, first guess at the structure, which DFT may not use (17 atoms): 10 s on 4 vCPUs (AMD EPYC).", "r²SCAN single point, 3 runs (17 atoms, spin-polarised): from 49 s (5×5×5 k-mesh, light settings) to 3.0 min (4×4×4 k-mesh) on 4 vCPUs (Intel Xeon), summing to 4.9 min.", "r²SCAN relaxation, 3 runs (17 atoms, 6×6×6 k-mesh, spin-polarised): from 15 s (5 steps) to 46 s (8 steps) on 16 vCPUs, summing to 1.7 min.", "r²SCAN single point, 6 runs (17 atoms, light settings): from 15 s (6×6×6 k-mesh) to 50 s (5×5×5 k-mesh, spin-polarised) on 4 vCPUs (Intel Xeon), summing to 2.8 min.", "r²SCAN single point, 15 runs (spin-polarised): from 9 s (17 atoms, 6×6×6 k-mesh, light settings) to 41 s (17 atoms, 8×8×8 k-mesh) on 16 vCPUs, summing to 5.1 min.", "r²SCAN single point with band energies (17 atoms, 8×8×8 k-mesh, bands at 94 k-points, spin-polarised): 1.9 min on 16 vCPUs (Intel Xeon).", "Together these used 2.8 vCPU-hours."]}}